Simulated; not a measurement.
{"formula": "RbLi2PuI6", "space_group": "R3", "property": "band gap", "method": {"name": "HSE06, without phonons or spin–orbit coupling", "program": "dft", "known_error": "We have no test on such magnets, and in our tests on four magnetic dioxides of actinides HSE06 missed the measured gap by 0.3 eV on average."}, "notes": ["The least direct gap is taken within one spin.", "Spin–orbit coupling, which is left out, splits a partly filled f shell, and may change this gap markedly.", "Coordinates of k are in the reciprocal axes of the conventional cell.", "The remaining notes are on the crystal's structure and ground state.", "A partly filled 5f shell has several states in r²SCAN, and a calculation can end in one that is up to 0.1 eV per atom above the lowest, with another gap and another ranking of the magnetic orders.", "r²SCAN puts the filled 5f levels of plutonium too high and the empty ones too low, so the real gap may be much wider than r²SCAN's, as it was by 1.5 to 2 eV in our tests of three dioxides.", "r²SCAN+rVV10 can choose the wrong magnetic order, or give one to a crystal that really has none."], "caution": "The crystal's structure or ground state is in some doubt; see the notes after the results.", "structure": {"cell": {"a": 7.896, "c": 21.221}, "sites": [["Rb", "3a", 0, 0, 0], ["Li", "3a", 0, 0, 0.2055], ["Li", "3a", 0, 0, 0.7176], ["Pu", "3a", 0, 0, 0.5271], ["I", "9b", 0.0043, 0.3542, 0.4591], ["I", "9b", 0.0905, 0.7559, 0.2889]], "relaxed_in": "r²SCAN+rVV10", "starting_structure": "a calculated one from the Alexandria database"}, "values": {"band_gap_eV": 2.75, "gap_type": "indirect", "valence_top_at": "Γ", "conduction_bottom_at": "zone-boundary point k = (0, 0.5, 1)", "least_direct_gap_eV": 2.8, "least_direct_gap_at": "Γ", "band_gap_with_spin_orbit_eV": null}, "ground_state": {"method": "r²SCAN+rVV10", "program": "dft", "energy_above_hull_meV_per_atom": 50, "band_gap_eV": 1.04, "band_gap_with_spin_orbit_eV": 0.9, "magnetic_order": "ferromagnetic", "kind_of_order_is_decided_in_this_method": false}, "notes_on_the_results": {"notes": ["Both edges belong to the majority spin.", "HSE06 with spin–orbit coupling isn't set up here for magnets. The change that the coupling makes in r²SCAN+rVV10 would leave a gap of 2.61 eV, but what it does to this partly filled shell there needn't hold in HSE06.", "The remaining notes are on the crystal's structure and ground state.", "The ground state's moments on plutonium are the spins alone, without the orbital moments that spin–orbit coupling brings. The real moments on plutonium, and their order, may be quite different, or they may vanish.", "The magnetic order is undecided, since the lowest states are too close to rank with confidence.", "A distortion to a lower symmetry strains the crystal by up to 0.3% and shifts atoms by up to 0.05 Å, which is averaged out in the structure that is given."]}, "run_times": {"this_property": ["HSE06 single point with band energies, 2 runs (10 atoms, 3×3×3 k-mesh, bands at 9 k-points, spin-polarised): 36 to 53 min each on 16 vCPUs (Intel Xeon).", "PBEsol+U single point, 2 runs (10 atoms, 8 k-points, spin-polarised): 19 s to 2.4 min each on 4 vCPUs (Intel Xeon).", "PBEsol+U search for the lowest filling of the orbitals (10 atoms, 8 k-points, spin-polarised, light settings): 3.4 min on 4 vCPUs (Intel Xeon).", "Together these used 24 vCPU-hours."]}}